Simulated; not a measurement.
{"formula": "PbEuF7", "space_group": "P2_1", "property": "electric field gradients and quadrupole couplings", "method": {"name": "r²SCAN", "program": "dft", "known_error": "In our tests on 74 crystals, none a known magnet or with a U, 83 quadrupole couplings lay typically 10% from the measured ones, but small ones can be far off, and in four salts with nearly degenerate d orbitals Fe's Mössbauer splittings were mostly 1.6 to 3 times too large."}, "notes": ["The gradients are for atoms at rest. Vzz is the tensor's principal value of largest size. A site's number counts its element's sites in the structure's order.", "Spin–orbit coupling is left out, which can move the gradients at and beside Pb and Eu. In our tests it moved some heavy elements' by next to nothing, and Bi's in Bi₂Se₃ by over half.", "We haven't compared a gradient at Pb with measurement, so the known error doesn't cover it.", "The gradients are those of the magnetic state, whose order, uneven filling of the orbitals or slight distortion can give a site a gradient or an asymmetry that the structure's symmetry forbids. Where it makes a site's atoms differ, the largest is given.", "The remaining notes are on the crystal's structure and ground state.", "r²SCAN puts Eu's filled 4f levels too high, which narrows the gap of a compound of divalent Eu or closes it, and its volume can be 5% too small. It also binds trivalent Eu too weakly, by about 0.6 eV for each Eu atom beyond its usual error, in our test against measurement.", "Beside the open 4f shell of trivalent Ce, Eu or Yb, the gap in r²SCAN usually opens at the 4f levels, and was 4 to 8 times too narrow in our tests on five oxides.", "With spin–orbit coupling a gap in r²SCAN is usually too narrow, so it needn't be nearer the real one than the gap without.", "r²SCAN can choose the wrong magnetic order, or give one to a crystal that really has none."], "caution": "Some of these results are doubtful; see the notes after them.", "structure": {"cell": {"a": 6.15, "b": 5.801, "c": 8.375, "beta": 102.25}, "sites": [["Pb", "2a", 0.1892, 0, 0.2717], ["Eu", "2a", 0.344, 0.9918, 0.8113], ["F", "2a", 0.0297, 0.2239, 0.7353], ["F", "2a", 0.0888, 0.7032, 0.7337], ["F", "2a", 0.1241, 0.9857, 0.0197], ["F", "2a", 0.2426, 0.9883, 0.5226], ["F", "2a", 0.3705, 0.3058, 0.2876], ["F", "2a", 0.4693, 0.7954, 0.2893], ["F", "2a", 0.4797, 0.6965, 0.9768]], "relaxed_in": "r²SCAN", "starting_structure": "a guess, made by putting other elements into another crystal's structure, and relaxing or resizing it with learned potentials"}, "values": {"sites": {"Pb": {"Vzz_1e21_V_per_m2": -4.63, "asymmetry": 0.86}, "Eu": {"Vzz_1e21_V_per_m2": null}, "F1": {"Vzz_1e21_V_per_m2": 14.4, "asymmetry": 0.09, "Vzz_axis": "towards a neighbouring Pb"}, "F2": {"Vzz_1e21_V_per_m2": 14.2, "asymmetry": 0.09, "Vzz_axis": "towards a neighbouring Pb"}, "F3": {"Vzz_1e21_V_per_m2": 15.3, "asymmetry": 0.13, "Vzz_axis": "towards a neighbouring Pb"}, "F4": {"Vzz_1e21_V_per_m2": 16.2, "asymmetry": 0.03, "Vzz_axis": "towards a neighbouring Pb"}, "F5": {"Vzz_1e21_V_per_m2": 14.5, "asymmetry": 0.08, "Vzz_axis": "towards a neighbouring Pb"}, "F6": {"Vzz_1e21_V_per_m2": 14.9, "asymmetry": 0.14, "Vzz_axis": "towards a neighbouring Pb"}, "F7": {"Vzz_1e21_V_per_m2": 6.02, "asymmetry": 0.31, "Vzz_axis": "towards a neighbouring Eu"}}}, "ground_state": {"method": "r²SCAN", "program": "dft", "energy_above_hull_meV_per_atom": 6, "magnetic_order": "ferromagnetic", "kind_of_order_is_decided_in_this_method": false}, "notes_on_the_results": {"notes": ["In 10²¹ V/m², Vzz comes out as +6.31 (asymmetry 0.40) at Eu. That isn't given as a value, since the f shell isn't half full, and this calculation can't be relied on for which of its orbitals are filled.", "By Löwdin's projections, F3's p orbital along the axis of Vzz holds 1.71 electrons, and the two across it 1.93 each on average; F4's p orbital along the axis of Vzz holds 1.71 electrons, and the two across it 1.94 each on average; F6's p orbital along the axis of Vzz holds 1.72 electrons, and the two across it 1.93 each on average. These counts move charge from anions to cations, so they compare only between sites with like neighbours, and to about 0.03 electron. In our tests such counts followed large changes of a gradient, but not always those of about 10%.", "Where the asymmetry is near 1, Vzz's sign and axis say little.", "The remaining notes are on the crystal's structure and ground state.", "The crystal lies 6 meV per atom above another structure of this formula, one built by analogy with a form of EuSnF₇, in space group P2_1/c.", "Its Eu has a moment of about 6 μB, which marks it as trivalent, or nearly so. The real trivalent ion has no moment in its ground state, since its orbital moment, which is left out here, cancels its spin. r²SCAN also puts its one empty majority-spin 4f level at or just above the Fermi level, which closes any real gap or makes it far too narrow.", "The magnetic order is undecided, since the lowest states are too close to rank with confidence."]}, "run_times": {"this_property": ["r²SCAN single point with electric field gradients (18 atoms, 144 k-points, spin-polarised): 6.2 min on 16 vCPUs (Intel Xeon).", "r²SCAN single point (18 atoms, 144 k-points, spin-polarised): 4.9 min on 16 vCPUs (Intel Xeon).", "Together these used 3.0 vCPU-hours."]}}